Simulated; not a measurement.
{"formula": "Y2Cu4Zn3Al", "space_group": "P-4m2", "property": "electric field gradients and quadrupole couplings", "method": {"name": "r²SCAN", "program": "dft", "known_error": "In our tests on 74 crystals, 83 quadrupole couplings of various elements lay typically 10% from the measured ones, and within 25% four times in five, though small ones can be far off."}, "notes": ["The gradients are for atoms at rest. Vzz is the tensor's principal value of largest size. A coupling is the size of eQVzz/h, for the isotope's tabulated quadrupole moment Q (Stone, IAEA, INDC(NDS)-0833, 2021). A site's number counts its element's sites in the structure's order."], "caution": "Some of these results are doubtful; see the notes after them.", "values": {"sites": {"Y": {"Vzz_1e21_V_per_m2": 3.85, "asymmetry": 0.07}, "Cu1": {"Vzz_1e21_V_per_m2": -1.23, "asymmetry": 0.0, "Vzz_axis": "along c", "isotope": "63Cu", "quadrupole_coupling_size_MHz": 6.53, "highest_NQR_line_MHz": 3.26}, "Cu2": {"Vzz_1e21_V_per_m2": -1.15, "asymmetry": 0.0, "Vzz_axis": "along c", "isotope": "63Cu", "quadrupole_coupling_size_MHz": 6.14, "highest_NQR_line_MHz": 3.07}, "Cu3": {"Vzz_1e21_V_per_m2": -0.47, "asymmetry": 0.44, "Vzz_axis": "along c (towards a neighbouring Zn)", "isotope": "63Cu", "quadrupole_coupling_size_MHz": 2.49, "highest_NQR_line_MHz": 1.28}, "Zn1": {"Vzz_1e21_V_per_m2": -2.23, "asymmetry": 0.0, "isotope": "67Zn", "quadrupole_coupling_size_MHz": 6.58, "highest_NQR_line_MHz": 1.98}, "Zn2": {"Vzz_1e21_V_per_m2": -1.96, "asymmetry": 0.06, "isotope": "67Zn", "quadrupole_coupling_size_MHz": 5.78, "highest_NQR_line_MHz": 1.73}, "Al": {"Vzz_1e21_V_per_m2": -1.52, "asymmetry": 0.0, "isotope": "27Al", "quadrupole_coupling_size_MHz": 5.38, "highest_NQR_line_MHz": 1.62}}}, "structure": {"cell": {"a": 3.97, "c": 10.62}, "sites": [["Y", "2g", 0, 0.5, 0.2512], ["Cu", "1a", 0, 0, 0], ["Cu", "1b", 0.5, 0.5, 0], ["Cu", "2g", 0, 0.5, 0.6398], ["Zn", "1c", 0.5, 0.5, 0.5], ["Zn", "2g", 0, 0.5, 0.8669], ["Al", "1d", 0, 0, 0.5]], "relaxed_in": "r²SCAN", "starting_structure": "a calculated one from the Alexandria database"}, "ground_state": {"method": "r²SCAN", "program": "dft", "energy_above_hull_meV_per_atom": 72, "magnetic_order": "none"}, "notes_on_the_results": {"notes": ["At Cu1, a coarser mesh of k-points changes the gradient by 9%.", "At Cu2, a coarser mesh of k-points changes the gradient by 10%.", "By Löwdin's projections, Cu1's d orbitals hold 9.79 electrons, and dxy + dx²−y² − (dxz + dyz)/2 − dz² is +0.01, with z along the axis of Vzz; Cu2's d orbitals hold 9.79 electrons, and dxy + dx²−y² − (dxz + dyz)/2 − dz² is +0.01, with z along the axis of Vzz; Cu3's d orbitals hold 9.73 electrons, and dxy + dx²−y² − (dxz + dyz)/2 − dz² is −0.01, with z along the axis of Vzz. These counts move charge from anions to cations, so they compare only between sites with like neighbours, and to about 0.03 electron. A positive imbalance makes Vzz more positive, but uneven p orbitals, which aren't counted, often outweigh it.", "At Y, Zn1, Zn2 and Al, a coarser mesh of k-points may change the gradient by up to a quarter, or by 0.04 × 10²¹ V/m² where it is small."]}, "run_times": {"this_property": ["r²SCAN single point with electric field gradients (10 atoms, 2,420 k-points): 30 s on 16 vCPUs (AMD EPYC).", "r²SCAN single point with electric field gradients (10 atoms, 1,152 k-points): 65 s on 4 vCPUs (AMD EPYC).", "r²SCAN single point (10 atoms, 588 k-points): 36 s on 4 vCPUs (AMD EPYC).", "Together these used 15 vCPU-minutes."]}}